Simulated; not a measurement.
{"formula": "Y5ZrRh6", "space_group": "Immm", "property": "relaxed structure and formation energy", "method": {"name": "r²SCAN", "program": "dft", "known_error": "On alloys and other crystals with few anions or none in our tests, it missed measured formation enthalpies by 0.05 eV per atom and volumes by 1.5% on average. Its competing phases and elements may have used any of our builds. Put on one zero, their energies agreed within 0.13 meV per atom in nine of ten, but about one magnetic run in fifty ended in another state."}, "notes": ["A learned potential took the relaxation's first steps, and DFT finished it. No distortion of lower symmetry was looked for, except any that an order of spins or orbitals brings, so the crystal may be unstable against one.", "The hull is built from a list of measured and predicted phases of these elements, in the same method. Most of those were relaxed by a learned potential and then loosely by DFT, which in a few left the potential's cell as it was.", "In our tests the cohesive energies of 22 transition metals missed by 0.4 eV per atom on average, and a compound carries its elements' errors in proportion.", "The states at the Fermi level are averaged over about 0.1 eV.", "A label such as Y1 counts that element's sites, in the structure's order.", "The formation energy is relative to hcp Y (ferromagnetic in r²SCAN, unlike the real metal; the moments lower that metal by about 40 meV per Y atom), ω-Zr (lower in r²SCAN than its usual form) and fcc Rh.", "Our list of phases has no other structure of this formula, so none was compared."], "structure": {"cell": {"a": 4.794, "b": 6.81, "c": 14.388}, "sites": [["Y", "2a", 0, 0, 0], ["Y", "4i", 0, 0, 0.332], ["Y", "4j", 0.5, 0, 0.1659], ["Zr", "2d", 0.5, 0, 0.5], ["Rh", "4h", 0, 0.2329, 0.5], ["Rh", "8l", 0, 0.2592, 0.1596]], "relaxed_in": "r²SCAN", "before_relaxation": {"source": "a calculated one from the Alexandria database", "space_group": "Immm", "cell": {"a": 4.777, "b": 7.002, "c": 14.304}, "sites": [["Y", "2a", 0, 0, 0], ["Y", "4i", 0, 0, 0.3316], ["Y", "4j", 0.5, 0, 0.1653], ["Zr", "2d", 0.5, 0, 0.5], ["Rh", "4h", 0, 0.2326, 0.5], ["Rh", "8l", 0, 0.2593, 0.1603]]}}, "values": {"formation_energy_eV_per_atom": -0.864, "energy_above_hull_meV_per_atom": 9, "cohesive_energy_eV_per_atom": 5.78, "band_gap_eV": 0.0, "states_at_fermi_level_per_eV_per_atom": 0.53, "unenhanced_sommerfeld_coefficient_mJ_per_K2_per_mol_of_atoms": 1.24, "density_g_per_cm3": 8.15, "volume_Å3_per_atom": 19.57, "magnetic_order": "none", "dimensions_of_bonding": 3, "is_polar": false, "nearest_neighbours_Å": {"Zr–Rh": 2.82, "Y–Rh": 2.89}, "neighbours": {"Y1": "8 Rh (4 at 2.90 and 4 at 3.01 Å), 4 Y at 3.38 Å and 2 Zr at 3.40 Å", "Y2": "8 Rh (2 at 2.89, 4 at 2.91 and 2 at 3.04 Å), 4 Y (2 at 3.38 and 2 at 3.40 Å) and 2 Zr at 3.40 Å", "Y3": "8 Rh (4 at 2.98 and 4 at 3.00 Å) and 6 Y (4 at 3.38 and 2 at 3.40 Å)", "Zr": "8 Rh (4 at 2.82 and 4 at 2.87 Å) and 6 Y at 3.40 Å", "Rh1": "2 Zr at 2.87 Å, 6 Y (2 at 2.89, 2 at 3.00 and 2 at 3.01 Å) and 5 Rh (1 at 3.17 and 4 at 3.32 Å)", "Rh2": "1 Zr at 2.82 Å, 7 Y at 2.90 to 3.04 Å and 3 Rh (1 at 3.28 and 2 at 3.32 Å)"}, "lowest_mixture_of_other_formulas": [{"formula": "YRh", "space_group": "Pm-3m", "share_of_atoms": 0.833, "formation_energy_eV_per_atom": -0.874, "structure_is_from": "the Materials Project"}, {"formula": "ZrRh", "space_group": "Pnma", "share_of_atoms": 0.167, "formation_energy_eV_per_atom": -0.871, "structure_is_from": "the Materials Project"}], "energy_above_that_mixture_meV_per_atom": 9}, "notes_on_the_results": {"notes": ["The relaxed crystal is itself among the listed phases, one from Alexandria.", "No lower state came from starting with parallel or opposed spins. The first, coarse run had moments, which died in the relaxation."]}, "run_times": {"relaxation_and_ground_state": ["The learned potential PET-MAD, first guess at the structure, which DFT may not use (12 atoms): 15 s on 4 vCPUs (AMD EPYC).", "r²SCAN single point, 9 runs (12 atoms): from 12 s (144 k-points, light settings) to 33 s (135 k-points, spin-polarised, light settings) on 4 vCPUs (AMD EPYC), summing to 3.5 min.", "r²SCAN single point, 3 runs: from 10 s (12 atoms, 432 k-points) to 24 s (24 atoms, 72 k-points, spin-polarised, light settings) on 16 vCPUs (AMD EPYC), summing to 49 s.", "r²SCAN relaxation, 3 runs (12 atoms, 5 steps): from 18 s (160 k-points, spin-polarised) to 22 s (432 k-points) on 16 vCPUs (AMD EPYC), summing to 61 s.", "r²SCAN single point with band energies (12 atoms, 192 k-points, bands at 175 k-points): 17 s on 16 vCPUs (AMD EPYC).", "Together these used 49 vCPU-minutes."]}}